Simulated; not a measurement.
{"formula": "GdV2Al20", "space_group": "Fd-3m", "property": "surface energy and work function", "of": {"face": "(1 1 1)", "terminations": ["Gd, with 3 Al at 0.57 Å beneath it as cut", "3 Al, with 3 Al at 0.24 Å and 6 Al at 0.98 Å beneath it as cut"]}, "method": {"name": "r²SCAN on a slab", "program": "dft", "known_error": "In our r²SCAN tests on four faces of Fe and Ni, work functions were 0.25 to 1.0 eV too low, and Fe's mean surface energy matched measurement; other magnets' are untested."}, "notes": ["The slab was started in the crystal's magnetic order, and no other was tried at the face.", "The surface stress is rough: in our test on one face of a metal, it went from 0.8 to 1.9 N/m with the mesh and the thickness.", "The moments are sizes, for each element's outermost atoms, however deep those lie. Each is within a sphere whose radius is about 0.4 of its atom's shortest bond, so a change in that bond at the face changes the value by that alone.", "The cut breaks 33.4 Al–Al (2.68 to 3.08 Å), 11.1 Gd–Al (3.12 to 3.19 Å) and 3.3 V–Al (2.55 Å) bonds per nm², for the two new faces together.", "The slab's two sides differ, so its energy and stress are their means, and any pair of numbers is in the order of the terminations.", "The slab is bare and stoichiometric. A learned potential (PET-OMat, with Tb for Gd) chose its cut and starting positions, from which r²SCAN relaxed it, with its middle held. A reconstruction may have been missed, and no other thickness was tried.", "The remaining notes are on the crystal's structure and ground state.", "r²SCAN can choose the wrong magnetic order in a metal."], "caution": "The crystal's structure or ground state is in some doubt; see the notes after the results.", "values": {"mean_surface_energy_J_per_m2": 1.09, "work_function_eV": [3.94, 4.47], "mean_tensile_surface_stress_averaged_over_directions_N_per_m": 2.3, "outer_atoms_move_out_from_slab_middle_A": [{"Gd": -0.23}, {"Al": 0.02}], "moment_within_spheres_of_topmost_atoms_μB": [{"Gd": 7.15}, {"Gd": 7.06}], "their_moment_within_spheres_in_the_crystal_μB": [{"Gd": 7.06}, {"Gd": 7.06}]}, "structure": {"origin_choice": 2, "cell": {"a": 14.405}, "sites": [["Gd", "8a", 0.125, 0.125, 0.125], ["V", "16d", 0.5, 0.5, 0.5], ["Al", "16c", 0, 0, 0], ["Al", "48f", 0.4869, 0.125, 0.125], ["Al", "96g", 0.0588, 0.0588, 0.3257]], "relaxed_in": "r²SCAN", "starting_structure": "a calculated one from the Open Quantum Materials Database", "slab": {"atoms": 184, "thickness_A": 16.6, "surface_cell": {"a": 10.19, "b": 17.64, "gamma": 90.0}}}, "ground_state": {"method": "r²SCAN", "program": "dft", "energy_above_hull_meV_per_atom": 0, "magnetic_order": "antiferromagnetic", "kind_of_order_is_decided_in_this_method": false}, "notes_on_the_results": {"notes": ["Another cut of this face gives 1.1 J/m², as the mean of its two sides.", "The remaining notes are on the crystal's structure and ground state.", "The magnetic order is undecided, since the lowest states are too close to rank with confidence."]}, "run_times": {"this_property": ["The learned potential PET-OMat, first guess at the structure, which DFT may not use (92 atoms): 11 s on 4 vCPUs (AMD EPYC).", "The learned potential PET-OMat, screening and relaxations of candidate slabs, 5 runs: from 8 s (at most 96 atoms) to 4.4 min (at most 200 atoms, 4 faces) on 16 vCPUs, summing to 9.5 min.", "r²SCAN relaxation in a fixed cell, 5 runs (184 atoms, 12 k-points, spin-polarised, cell with vacuum): from 9.7 min to 15 min (both of those: 5 steps) on 32 vCPUs (Intel Xeon), summing to 65 min.", "r²SCAN relaxation in a fixed cell, 2 runs (92 atoms, 16 k-points, spin-polarised, cell with vacuum, 5 steps): 4.3 to 5.8 min each on 16 vCPUs.", "r²SCAN single point, 5 runs (184 atoms, 24 k-points, spin-polarised, cell with vacuum): 11 to 20 min each on 32 vCPUs (Intel Xeon), summing to 76 min.", "r²SCAN single point, 5 runs (92 atoms, spin-polarised): from 2.8 min (180 k-points) to 11 min (36 k-points, cell with vacuum) on 16 vCPUs, summing to 30 min.", "Together these used 89 vCPU-hours.", "These runs were for 7 cuts of its faces together."]}}